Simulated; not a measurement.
{"formula": "PbBeF4", "space_group": "Pnma", "property": "surface energy and band edges", "of": {"face": "(2 1 0)", "termination": "F, with Pb at 1.08 Å beneath it as cut"}, "method": {"name": "r²SCAN+rVV10 on a slab", "program": "dft"}, "notes": ["The cut isn't flat, but goes round some atoms.", "The slab is bare and stoichiometric. A learned potential (PET-OMat) chose its cut and starting positions, from which r²SCAN+rVV10 relaxed it, with its middle held.", "The values leave out spin–orbit coupling.", "The remaining notes are on the crystal's structure and ground state.", "Without spin–orbit coupling, the gap in r²SCAN+rVV10 of a halide of Tl or Pb is typically about 10% too narrow.", "With spin–orbit coupling a gap in r²SCAN+rVV10 is usually too narrow, so it needn't be nearer the real one than the gap without."], "caution": "Some of these results are doubtful; see the notes after them.", "values": {"surface_energy_J_per_m2": null, "ionisation_energy_eV": null, "electron_affinity_eV": null}, "structure": {"cell": {"a": 8.736, "b": 5.334, "c": 6.996}, "sites": [["Pb", "4c", 0.2428, 0.25, 0.2512], ["Be", "4c", 0.0584, 0.25, 0.764], ["F", "4c", 0.1328, 0.25, 0.5622], ["F", "4c", 0.2003, 0.25, 0.9021], ["F", "8d", -0.0329, 0.0091, 0.7954]], "relaxed_in": "r²SCAN+rVV10", "starting_structure": "a calculated one from the Materials Project", "slab": {"atoms": 144, "thickness_A": 20.3, "surface_cell": {"a": 7.0, "b": 13.79, "gamma": 90.0}}}, "ground_state": {"method": "r²SCAN+rVV10", "program": "dft", "energy_above_hull_meV_per_atom": 58, "magnetic_order": "none"}, "notes_on_the_results": {"notes": ["More than 3.5 Å below the face, neighbouring atoms move 0.7 Å against each other as the slab relaxes, so it may no longer be a piece of this crystal. So its figures are unreliable, and none is given as a value.", "The cut breaks 4.1 Pb–F (2.32 Å) bonds per nm², besides 8.3 Pb–F (2.90 to 2.91 Å) contacts, for the two new faces together.", "The remaining notes are on the crystal's structure and ground state.", "The crystal's relaxation moved far from the starting structure.", "The crystal lies 58 meV per atom above another structure of this formula, one built by analogy with a form of SrBeF₄, in space group P2_1/c."], "on_the_method": {"known_error": "None applies, since it gives no value."}}, "run_times": {"this_property": ["The learned potential PET-OMat, first guess at the structure, which DFT may not use (24 atoms): 9 s on 4 vCPUs (Intel Xeon).", "The learned potential PET-OMat, screening and relaxations of candidate slabs, 3 runs (at most 128 atoms): from 3.3 min (1 face) to 14 min (13 faces) on 16 vCPUs, summing to 21 min.", "r²SCAN+rVV10 relaxation in a fixed cell, 10 runs (cell with vacuum): from 44 s (72 atoms, 9 k-points, 7 steps) to 4.5 min (144 atoms, 6 k-points, 17 steps) on 16 vCPUs (Intel Xeon), summing to 23 min.", "r²SCAN+rVV10 single point, 10 runs (cell with vacuum): from 30 s (72 atoms, 6 k-points) to 1.9 min (120 atoms, 6 k-points) on 16 vCPUs (Intel Xeon), summing to 9.5 min.", "r²SCAN+rVV10 single point, 4 runs: from 19 s (24 atoms, 48 k-points) to 64 s (48 atoms, 6 k-points, cell with vacuum) on 4 vCPUs (Intel Xeon), summing to 2.0 min.", "r²SCAN+rVV10 single point with band energies, 5 runs (cell with vacuum): from 83 s (72 atoms, 12 k-points, bands at 22 k-points) to 3.9 min (144 atoms, 6 k-points, bands at 14 k-points) on 16 vCPUs (Intel Xeon), summing to 13 min.", "r²SCAN+rVV10 single point with band energies (24 atoms, 24 k-points, bands at 1 k-point): 14 s on 4 vCPUs (Intel Xeon).", "HSE06 single point with band energies (24 atoms, 24 k-points, bands at 2 k-points): 21 s on 16 vCPUs (Intel Xeon).", "HSE06 single point (48 atoms, 6 k-points, cell with vacuum): 98 s on 16 vCPUs (Intel Xeon).", "Together these used 19 vCPU-hours.", "These runs were for 5 cuts of its faces together."]}}